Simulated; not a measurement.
{"formula": "Ni2SiO4", "space_group": "Pnma", "property": "a calculation that gave no result", "of": {"calculation": "magnetocrystalline anisotropy", "settings": {"functional": "r2SCAN", "self-consistent": false}}, "method": {"name": "magnetocrystalline anisotropy, for the crystal as relaxed in r²SCAN+U (U = 2.4 eV on Ni)", "program": "dft"}, "notes": ["The remaining notes are on the crystal's structure and ground state.", "In our tests on oxides of divalent Mn or Ni, the gap in r²SCAN with a U was mostly too narrow, by up to 1.8 eV.", "r²SCAN+U can choose the wrong magnetic order, or give one to a crystal that really has none."], "structure": {"cell": {"a": 10.139, "b": 5.92, "c": 4.735}, "sites": [["Ni", "4a", 0, 0, 0], ["Ni", "4c", 0.2268, 0.25, 0.4928], ["Si", "4c", 0.4058, 0.25, 0.9267], ["O", "4c", 0.055, 0.25, 0.7171], ["O", "4c", 0.4065, 0.25, 0.2683], ["O", "8d", 0.163, 0.5301, 0.2744]], "relaxed_in": "r²SCAN+U (U = 2.4 eV on Ni)", "starting_structure": "a measured one from the Crystallography Open Database"}, "ground_state": {"method": "r²SCAN+U", "program": "dft", "energy_above_hull_meV_per_atom": 0, "magnetic_order": "antiferromagnetic"}, "notes_on_the_results": {"notes": ["The anisotropy is not settled, since the spins' response to spin–orbit coupling comes out unstable. An unstable response may be the method's fault, or the calculated collinear order may be no minimum."]}, "run_times": {"this_calculation": ["r²SCAN single point with force-theorem magnetic anisotropy, stopped by an error, 3 runs (56 atoms, 16 k-points, spin-polarised): 3.1 to 5.7 min each on 16 vCPUs, summing to 13 min."]}}